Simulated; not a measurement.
{"formula": "BaP2O6", "space_group": "P2_1/c", "property": "surface energy and band edges", "of": {"face": "(1 0 -1)", "termination": "2 O, with O at 0.31 Å beneath it as cut"}, "method": {"name": "r²SCAN on a slab, with HSE06 for the band edges that are marked so", "program": "dft", "known_error": "In our tests on ten faces, ionisation energies were on average 0.4 eV off in HSE06 and 0.8 in r²SCAN, and up to 1.1 and 1.7 too low (MgO), and seven faces' affinities 0.3 and 0.4 eV off on average, and up to 0.9 and 1.2; the surface energy is untested."}, "notes": ["The cut parts groups that share a corner in the crystal, and leaves the bridging O on only one of them. Such a face may bond again in a way that wasn't found, and lie much lower.", "The band edges are the crystal's own, and leave out the face's states in the gap.", "The cut breaks 11.9 Ba–O (2.70 to 3.20 Å) and 3.0 P–O (1.60 Å) bonds per nm², for the two new faces together.", "The slab is bare and stoichiometric. A learned potential (PET-OMat) chose its cut and starting positions, from which r²SCAN relaxed it, with its middle held. A reconstruction may have been missed.", "The remaining notes are on the crystal's structure and ground state.", "The gap in r²SCAN is typically 20 to 30% too narrow, by our tests."], "caution": "Some of these results are doubtful; see the notes after them.", "values": {"surface_energy_J_per_m2": 0.64, "ionisation_energy_eV": 7.68, "electron_affinity_eV": 1.29, "ionisation_energy_hse06_eV": 8.54, "electron_affinity_hse06_eV": 0.99, "gap_at_face_eV": 5.83, "filled_surface_states_above_valence_top_eV": 0.57, "tensile_surface_stress_averaged_over_directions_N_per_m": 0.2, "outer_atoms_move_out_from_slab_middle_A": {"O": {"least": -0.28, "greatest": 0.27}}}, "structure": {"cell": {"a": 7.539, "b": 6.932, "c": 11.783, "beta": 124.72}, "sites": [["Ba", "4e", 0.1805, 0.0967, 0.3236], ["P", "4e", 0.2069, 0.7045, 0.5781], ["P", "4e", 0.4565, 0.6068, 0.3363], ["O", "4e", 0.0648, 0.6836, 0.6281], ["O", "4e", 0.1134, 0.7255, 0.9357], ["O", "4e", 0.2901, 0.0302, 0.8174], ["O", "4e", 0.3171, 0.0029, 0.1021], ["O", "4e", 0.4069, 0.6591, 0.1849], ["O", "4e", 0.4985, 0.7087, 0.9128]], "relaxed_in": "r²SCAN", "starting_structure": "a measured one from the Crystallography Open Database", "slab": {"atoms": 108, "thickness_A": 22.5, "surface_cell": {"a": 6.93, "b": 9.72, "gamma": 90.0}}}, "ground_state": {"method": "r²SCAN", "program": "dft", "energy_above_hull_meV_per_atom": 0, "magnetic_order": "none"}, "notes_on_the_results": {"notes": ["The gap is wider than any in our tests, so the band edges may be off by more than in those."]}, "run_times": {"this_property": ["The learned potential PET-OMat, first guess at the structure, which DFT may not use (36 atoms): 12 s on 4 vCPUs (AMD EPYC).", "The learned potential PET-OMat, screening and relaxations of candidate slabs, 4 runs: from 3.3 min (at most 128 atoms, 1 face) to 18 min (at most 128 atoms, 12 faces) on 16 vCPUs (AMD EPYC), summing to 35 min.", "r²SCAN relaxation in a fixed cell, 6 runs (cell with vacuum): from 42 s (72 atoms, 6 k-points, 10 steps) to 76 s (108 atoms, 6 k-points, 8 steps) on 16 vCPUs (AMD EPYC), summing to 6.1 min.", "r²SCAN single point, 10 runs: from 10 s (36 atoms, 36 k-points) to 48 s (108 atoms, 9 k-points, cell with vacuum) on 16 vCPUs (AMD EPYC), summing to 4.3 min.", "r²SCAN single point, 2 runs (36 atoms): 20 s (24 k-points) and 23 s (3×3×3 k-mesh) on 4 vCPUs (AMD EPYC).", "r²SCAN single point with band energies, 3 runs (108 atoms, cell with vacuum): from 55 s (6 k-points, bands at 14 k-points) to 1.9 min (9 k-points, bands at 14 k-points) on 16 vCPUs (AMD EPYC), summing to 4.7 min.", "r²SCAN single point with band energies, 2 runs (36 atoms, bands at 1 k-point): 15 s (12 k-points) and 16 s (18 k-points) on 4 vCPUs (AMD EPYC).", "HSE06 single point, 4 runs: from 20 s (36 atoms, 12 k-points) to 99 s (72 atoms, 4 k-points, cell with vacuum) on 16 vCPUs (AMD EPYC), summing to 4.7 min.", "Together these used 15 vCPU-hours.", "These runs were for 3 cuts of its faces together."]}}